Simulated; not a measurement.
{"formula": "Cu2Al2TeS3", "space_group": "C2", "property": "point defect", "of": {"defect": "Cu vacancy"}, "method": {"name": "DD-RSH-CAM supercell at one k-point, with the atoms held where r²SCAN left them after a search in PBEsol, and corrected for its size", "program": "VASP 6.6.1, with our DFT code for the band gap and the permittivities, and pydefect 0.10.1 for the correction"}, "notes": ["Charges from +1 to −1 were calculated, in a supercell of 48 atoms whose images lie 10.2 Å apart. There, at one mean-value k-point, away from Γ, VASP relaxed six defect structures with PBEsol, and then, with r²SCAN, the best at each charge that the defect held. A relaxation stops, often at its first step in the second functional, once it is predicted to gain under 4 meV more in the first or 8 meV in the second, and that gain is counted. One that runs out of steps may have up to 50 meV left. The size correction (after Kumagai and Oba) uses a static permittivity of 8.5 to 9.1 by axis.", "VASP then ran DD-RSH-CAM on two of the defect's structures and on the perfect cell, with the atoms held. Those are the states that were stable in r²SCAN or might become so, and the hybrid hasn't tested any other charge. The valence-band top is the perfect cell's highest level, moved by r²SCAN's step from its k-point to the true top, and the gap of 2.9 eV is DD-RSH-CAM's by our DFT code. These values leave out spin–orbit coupling, which hardly changes the ground state's gap. DD-RSH-CAM's share of exact exchange falls from 100% at short range to 15% at long range, which is the inverse of the crystal's electronic permittivity, and is half way between at 0.4 Å. In our tests DD-RSH-CAM gives Cu₂O its measured gap, but makes those of CuCl, CuBr and CuI 0.5 to 0.8 eV too wide.", "The remaining notes are on the crystal's structure and ground state.", "r²SCAN puts Cu's and Ag's filled d levels too high, so such a compound's gap is typically 0.6 to 1.1 eV too narrow, and can close."], "caution": "Some of these results are doubtful; see the notes after them.", "values": {}, "structure": {"cell": {"a": 12.073, "b": 5.477, "c": 5.485, "beta": 116.09}, "sites": [["Cu", "4c", 0.1373, 0, 0.8612], ["Al", "4c", 0.1321, 0.5441, 0.4006], ["Te", "2a", 0, 0.2658, 0], ["S", "2b", 0, 0.7727, 0.5], ["S", "4c", 0.25, 0.2785, 0.7402]], "relaxed_in": "r²SCAN", "starting_structure": "a calculated one from the Open Quantum Materials Database"}, "ground_state": {"method": "r²SCAN", "program": "our DFT code", "energy_above_hull_meV_per_atom": 46, "magnetic_order": "none"}, "notes_on_the_results": {"notes": ["Its levels in DD-RSH-CAM aren't settled, since at a charge of 0 a carrier has a wide orbital, which in so small a cell gains up to 0.3 eV too much by exchange with itself.", "Counting from the valence-band top, the study from r²SCAN's energies, in HSE06's gap of 2.4 eV, has (0/−1) shallow, about 0.11 eV from the valence-band top by a hydrogen-like model.", "These further numbers aren't settled. By DD-RSH-CAM's own states, at 0 and −1, (0/−1) lies 0.28 eV above the valence-band top. The energy of so spread a hole depends on the cell. At its one k-point, the perfect crystal's highest filled level lies 0.18 eV below the valence-band top, and the hole gains up to 0.27 eV by exchange with itself."], "on_the_method": {"known_error": "This sort of defect wasn't checked systematically, but donors' levels deeper than 0.1 eV were 0.4 eV from measured ones on average, and anion vacancies' 0.2 eV."}}, "run_times": {"this_property": ["Our DFT code, r²SCAN DFPT permittivity and Born charges with their ground state (8 atoms, 96 k-points, further k-points of its own for the field's response): 50 s on 16 vCPUs (AMD EPYC).", "Our DFT code, RPA@r²SCAN dielectric matrix at one q-point with its ground state (8 atoms, 4 k-points, 679 empty bands, 150 eV screening cutoff): 13 s on 16 vCPUs (AMD EPYC).", "Our DFT code, DD-RSH-CAM single point (8 atoms, 60 k-points): 76 s on 16 vCPUs (AMD EPYC).", "Our DFT code, DD-RSH-CAM's screened stand-in single point with band energies (8 atoms, 60 k-points, bands at 4 k-points): 2.2 min on 16 vCPUs (AMD EPYC).", "Our DFT code, r²SCAN single point (8 atoms, 60 k-points): 9 s on 4 vCPUs (AMD EPYC).", "Our DFT code, HSE06 single point with band energies (8 atoms, 60 k-points, bands at 4 k-points): 75 s on 16 vCPUs (AMD EPYC).", "Our DFT code, r²SCAN single point with band energies (8 atoms, 128 k-points, bands at 4 k-points): 7 s on 4 vCPUs (AMD EPYC).", "Our DFT code, r²SCAN DFPT Γ-point phonons, permittivity and Born charges with their ground state (8 atoms, 96 k-points, further k-points of its own for the field's response): 49 s on 16 vCPUs (AMD EPYC).", "pydefect, finite-size charge corrections, 6 runs: 2 s each on 4 vCPUs (AMD EPYC), summing to 12 s.", "Its runs, timed or not, include those on the perfect crystal, and the semilocal search for the defect's structures."]}}